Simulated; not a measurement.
{"formula": "MgVO3", "space_group": "Cmcm", "property": "surface energy and band edges", "of": {"face": "(1 0 1)", "termination": "MgVO3, with MgVO3 at 1.85 Å beneath it as cut"}, "method": {"name": "r²SCAN on a slab, with HSE06 for the band edges that are marked so", "program": "dft", "known_error": "Magnets with a gap are untested, and on ten faces of other crystals ionisation energies were on average 0.8 eV too low in r²SCAN and 0.4 eV off in HSE06, and up to 1.7 and 1.1 too low."}, "notes": ["The slab was started in the crystal's magnetic order, and no other was tried at the face.", "The band edges are the crystal's own, and leave out the face's states in the gap.", "The moments are sizes, for each element's outermost atoms, however deep those lie. Each is within a sphere whose radius is about 0.4 of its atom's shortest bond, so a change in that bond at the face changes the value by that alone.", "The cut breaks 5.3 Mg–O (2.04 Å) and 5.3 V–O (1.94 Å) bonds per nm², for the two new faces together.", "The slab's atoms weren't shaken in DFT, so any distortion that orders the orbitals at the face may have been missed. In our tests with a U on six faces whose ions have a choice of orbitals, shaking lowered two surface energies, by 12 and 23%.", "The slab is bare and stoichiometric. A learned potential (PET-OMat) chose its cut and starting positions, from which r²SCAN relaxed it, with its middle held. A reconstruction may have been missed.", "The remaining notes are on the crystal's structure and ground state.", "r²SCAN can choose the wrong magnetic order, or give one to a crystal that really has none."], "caution": "Some of these results are doubtful; see the notes after them.", "structure": {"cell": {"a": 5.251, "b": 10.102, "c": 5.226}, "sites": [["Mg", "4c", 0, 0.0745, 0.25], ["V", "4c", 0, 0.4296, 0.25], ["O", "4c", 0, 0.2665, 0.25], ["O", "8e", 0.2625, 0, 0]], "relaxed_in": "r²SCAN", "starting_structure": "a measured one from the Crystallography Open Database", "slab": {"atoms": 180, "thickness_A": 16.7, "surface_cell": {"a": 12.53, "b": 12.53, "gamma": 107.5}}}, "values": {"surface_energy_J_per_m2": 0.88, "ionisation_energy_eV": 4.52, "electron_affinity_eV": 2.61, "ionisation_energy_hse06_eV": 6.13, "electron_affinity_hse06_eV": 1.93, "gap_at_face_eV": 1.42, "empty_surface_states_below_conduction_bottom_eV": 0.5, "tensile_surface_stress_averaged_over_directions_N_per_m": 1.5, "outer_atoms_move_out_from_slab_middle_A": {"O": {"least": -0.03, "greatest": 0.17}, "Mg": -0.05, "V": -0.11}, "moment_within_spheres_of_topmost_atoms_μB": {"V": 0.66}, "their_moment_within_spheres_in_the_crystal_μB": {"V": 0.71}}, "ground_state": {"method": "r²SCAN", "program": "dft", "energy_above_hull_meV_per_atom": 0, "magnetic_order": "antiferromagnetic"}, "notes_on_the_results": {"notes": ["In r²SCAN+U (U = 1 eV on V) the crystal has a gap of 2.53 eV. Here it's relaxed and cut without the U, since our slabs can't be started from the orbitals that it fills with one. The slab's d or f electrons may still have settled in other orbitals than the crystal's, which isn't checked directly.", "The remaining notes are on the crystal's structure and ground state.", "The crystal's relaxation began in space group Cmc2_1 with 10 atoms in the primitive cell, and ended within 0.03 Å of the higher symmetry of space group Cmcm.", "Without a U, the gap in r²SCAN of a compound with moments on an open d shell can be several times too narrow."]}, "run_times": {"this_property": ["The learned potential PET-OMat, first guess at the structure, which DFT may not use (20 atoms): 13 s on 4 vCPUs (AMD EPYC).", "The learned potential PET-OMat, screening and relaxations of candidate slabs, 5 runs: from 8 s (at most 96 atoms) to 7.2 min (at most 200 atoms, 5 faces) on 16 vCPUs (Intel Xeon), summing to 13 min.", "r²SCAN relaxation in a fixed cell, 5 runs (spin-polarised, cell with vacuum): from 3.9 min (80 atoms, 8 k-points, 2 steps) to 31 min (120 atoms, 4 k-points, 4 steps) on 16 vCPUs, summing to 68 min.", "r²SCAN relaxation in a fixed cell (180 atoms, 4 k-points, spin-polarised, cell with vacuum, 4 steps): 39 min on 32 vCPUs (AMD EPYC).", "r²SCAN single point, 9 runs (spin-polarised): from 31 s (20 atoms, 52 k-points) to 8.4 min (120 atoms, 4 k-points, cell with vacuum) on 16 vCPUs, summing to 28 min.", "r²SCAN single point, 2 runs (20 atoms, spin-polarised): 77 s (40 k-points) and 1.9 min (42 k-points) on 4 vCPUs (AMD EPYC).", "r²SCAN single point (180 atoms, 4 k-points, spin-polarised, cell with vacuum): 10 min on 32 vCPUs (AMD EPYC).", "r²SCAN single point with band energies, 2 runs (spin-polarised, cell with vacuum): 7.8 min (80 atoms, 8 k-points, bands at 18 k-points) and 31 min (100 atoms, 6 k-points, bands at 17 k-points) on 16 vCPUs.", "r²SCAN single point with band energies (20 atoms, 24 k-points, bands at 1 k-point, spin-polarised): 42 s on 4 vCPUs (Intel Xeon).", "r²SCAN single point with band energies (180 atoms, 4 k-points, bands at 14 k-points, spin-polarised, cell with vacuum): 44 min on 32 vCPUs (AMD EPYC).", "HSE06 single point with band energies (20 atoms, 24 k-points, bands at 2 k-points, spin-polarised): 6.0 min on 16 vCPUs (Intel Xeon).", "HSE06 single point, unfinished (60 atoms, 4 k-points, spin-polarised, cell with vacuum): 5.0 h on 16 vCPUs (AMD EPYC).", "HSE06 single point, 2 runs (spin-polarised, cell with vacuum): 20 min (120 atoms, 1 k-point) and 53 min (60 atoms, 6 k-points) on 16 vCPUs (AMD EPYC).", "Together these used 190 vCPU-hours.", "These runs were for 3 cuts of its faces together."]}}